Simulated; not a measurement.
{"material": "amorphous SiO₂/largely crystalline HfO₂ with an oxide layer of La, at 10.9×10¹⁴ cations/cm²", "family": "thinner and thicker dipole layers between amorphous silica and largely crystalline hafnia", "design": {"dopant": "La", "codopant": null, "share": 50, "cations": 12}, "added_cations_1e14_per_cm2": {"La": 10.88}, "method": "Learned potentials made this structure. NEP89 quenched the two films, and PET-MAD relaxed them, and then, with every mass set to 25 u, melted the middle of the stack at 5000 K, held it at 3200 K for 4.5 ps, cooled it to 1400 K in 9 ps and then to 100 K, and relaxed it. r²SCAN at 500 eV (PAW, Γ point, dipole correction) then relaxed it for up to 12 steps, towards 0.12 eV/Å. Atoms tagged 0 stayed where the potentials put them, and those tagged 2 moved as one body. The undoped stacks' and crystalline oxides' values were calculated beforehand in the DFT code, with the same PAW files. A threshold shift is the vacuum step of a blank, which is the same stack with a layer of HfO₂, less this stack's. The blank's layer has as many cations as this one. What HSE06 adds to the blank is taken from a blank with eight. No cell was tested for whether bonds still join the silica to the hafnia.", "check_against_measurements": "At this dose the method failed its check. With La, Al and Y, mean shifts from the blank were 0.37 V off, where predicting no shift gives 0.29, though the three came out in the measured order. From the stack with no layer, which wasn't the check's zero, they were 0.20 V off. The measured values were interpolated or scaled from other doses, and the other elements and quantities are unchecked at this one. Measured with La alone, in other stacks: −55 mV for each 10¹⁴/cm² (Suarez-Segovia et al., IEEE Electron Device Letters), and −0.35 V from a cap of unknown dose (Sato et al., VLSI Symposium 2008).", "limits": "There is no silicon channel, gate metal or fixed charge, and the layer was put at the interface by hand. The potentials have no explicit long-range electrostatics. PET-MAD's energies favour large dipoles more than r²SCAN's do, so it probably exaggerates differences between layers. The slab's free faces can set its gap. The melt's height is fixed by an assumed volume for each oxide, which the added thickness mostly repeats.", "note": "This is one small glass. Its step scatters from glass to glass by 0.6 to 1.2 V, depending on the layer, so only the mean of many is a prediction. A state's shares are as the DFT code divides it among the atoms, and another division would give other shares.", "zero_of_the_shifts": "The blank only adds HfO₂ to HfO₂, which should shift nothing, yet its vacuum step lies 0.41 ± 0.05 V from that of the stack with no layer, for an unknown cause. So the zero of these shifts is unsure by about that much, and those from the blank were mostly more negative than the measured ones.", "threshold_shift_of_all_cells_V": {"mean": -0.911, "standard_error": 0.063, "cells": 128, "mean_from_the_stack_with_no_layer": -0.501}, "r2SCAN": {"vacuum_step_hafnia_less_silica_eV": -1.387, "slab_gap_eV": 4.228, "highest_filled_state_shares": {"Si": 0.02, "O": 0.91, "Hf": 0.0, "La": 0.07}, "lowest_empty_state_shares": {"Si": 0.0, "O": 0.4, "Hf": 0.6, "La": 0.0}, "threshold_shift_V": -0.758, "largest_force_left_eV_per_angstrom": 0.054, "dopants": {"La": {"effective_coordination_number": 5.53, "oxygen_bond_angstrom": 2.432, "share_of_its_oxygens_on_Si": 0.58, "share_of_its_oxygens_on_Hf": 0.34}}, "Si_O_Si_bridges": 38, "oxygens_on_one_Si": 20, "O_O_bonds": 0}, "structure_from_the_learned_potentials": {"cell_angstrom": [10.5, 10.5, 30.0], "elements": "Si O O Si O O Si O O O O O O O O O O O Si Si O Si O O O O Si Si O O Si O O Si Si O Si O Si Si O O O O Si Si O O O O O O O Si Si O O O Si Si Si O O Si O O O Si O O O Si O Hf Hf O Hf O O O Hf O O Hf O O O O O O Hf Hf Hf O O O O Hf O Hf Hf O O Hf Hf O O Hf O Hf Hf O Hf O Hf O Hf O O O O O Hf O O Hf O O O Hf O O O O O O O O O O O Hf O Hf O O O O La La O La La O O La La O La La O La O O O O O O La O La La O O", "tags": "110110010111001001101111011001000100010100000111100100100011011010001010111222122112212221121211222211121221122221121111221122121121211221221112111111111111111111111111111111", "positions_angstrom": [[3.836, 9.876, 11.23], [3.49, 6.652, 9.602], [6.627, 9.704, 5.162], [0.812, 2.302, 9.445], [10.09, 5.451, 10.72], [6.718, 4.893, 7.356], [4.509, 2.993, 8.069], [5.88, 2.945, 8.949], [7.6, 8.615, 7.454], [9.001, 9.852, 9.313], [4.506, 5.883, 12.068], [6.782, 8.987, 10.194], [5.556, 5.339, 5.018], [1.045, 4.351, 5.679], [3.99, 9.838, 9.635], [8.348, 3.036, 8.019], [1.243, 9.675, 5.293], [7.585, 4.763, 9.877], [4.159, 3.493, 15.947], [0.204, 8.68, 6.069], [3.627, 8.363, 11.68], [6.714, 9.634, 11.699], [2.695, 0.4, 11.775], [2.047, 6.344, 11.889], [4.457, 6.346, 7.138], [6.585, 8.49, 12.853], [3.45, 6.788, 11.232], [7.862, 9.688, 6.239], [9.864, 2.401, 5.982], [4.79, 4.68, 14.98], [4.021, 10.445, 8.178], [7.293, 3.114, 5.571], [2.915, 6.08, 5.045], [2.599, 2.067, 11.815], [3.371, 5.82, 8.201], [4.822, 3.277, 6.489], [7.117, 3.914, 8.599], [0.723, 0.689, 9.084], [1.555, 5.878, 5.935], [8.6, 5.932, 10.403], [3.652, 4.265, 8.618], [3.831, 10.454, 5.058], [1.917, 5.953, 7.516], [3.85, 1.557, 8.268], [6.113, 4.17, 6.017], [6.96, 8.497, 14.49], [8.525, 7.2, 9.39], [4.737, 2.057, 15.473], [7.796, 0.246, 12.099], [1.891, 1.73, 5.911], [5.171, 9.845, 7.197], [3.908, 2.745, 12.449], [8.015, 0.734, 6.727], [0.844, 2.901, 6.416], [8.532, 3.433, 15.894], [9.223, 9.119, 5.561], [2.683, 10.059, 7.343], [0.941, 3.118, 8.029], [0.131, 9.674, 9.093], [7.92, 8.656, 9.056], [2.395, 0.167, 5.856], [8.35, 10.433, 17.73], [5.26, 10.446, 11.814], [8.362, 2.306, 6.548], [0.562, 9.009, 10.504], [4.749, 7.971, 5.139], [0.517, 7.113, 5.678], [4.431, 6.442, 5.524], [10.112, 2.53, 10.493], [0.293, 8.938, 7.676], [2.216, 2.506, 10.287], [5.069, 9.499, 5.598], [9.263, 3.62, 17.391], [6.468, 2.048, 20.853], [9.107, 0.408, 19.489], [3.672, 9.045, 23.162], [4.79, 7.297, 23.451], [6.154, 0.294, 24.923], [10.415, 5.509, 19.218], [3.671, 5.551, 23.162], [4.787, 0.296, 23.448], [0.991, 0.18, 16.584], [10.412, 2.019, 19.249], [7.453, 9.04, 24.552], [3.672, 2.048, 23.16], [2.659, 5.483, 19.284], [8.922, 5.543, 23.163], [6.199, 2.04, 22.965], [8.597, 0.29, 24.974], [5.068, 7.27, 21.32], [9.158, 7.141, 19.379], [2.204, 9.044, 24.556], [1.242, 5.523, 20.828], [3.348, 3.798, 24.975], [2.301, 7.312, 21.022], [5.083, 3.788, 21.227], [8.597, 3.788, 24.972], [4.787, 3.799, 23.448], [8.602, 7.292, 24.98], [7.45, 2.039, 24.549], [3.77, 0.289, 19.515], [10.302, 0.332, 21.303], [2.286, 0.277, 20.949], [2.202, 2.046, 24.551], [3.782, 7.27, 19.547], [0.906, 3.796, 24.924], [8.924, 9.04, 23.162], [1.114, 9.018, 20.81], [5.145, 1.94, 19.348], [10.041, 7.292, 23.454], [10.037, 3.791, 23.449], [0.953, 9.035, 22.971], [7.452, 5.541, 24.552], [0.838, 7.811, 15.994], [6.286, 9.048, 20.94], [3.354, 7.298, 24.982], [1.237, 2.054, 20.845], [10.299, 7.223, 21.261], [4.086, 7.256, 17.535], [5.043, 0.318, 21.331], [6.2, 9.038, 22.967], [6.16, 7.292, 24.925], [3.846, 3.803, 19.542], [2.573, 2.145, 19.123], [6.156, 3.795, 24.923], [2.202, 5.547, 24.554], [2.368, 3.759, 21.077], [0.949, 2.04, 22.967], [7.604, 3.809, 21.09], [9.026, 3.79, 19.537], [6.2, 5.542, 22.966], [4.001, 0.207, 17.52], [0.95, 5.54, 22.969], [10.306, 3.779, 21.223], [10.436, 9.518, 13.504], [3.348, 0.298, 24.973], [8.921, 2.039, 23.159], [7.548, 7.488, 20.596], [0.91, 7.291, 24.93], [0.906, 0.296, 24.924], [7.551, 0.129, 20.755], [6.516, 5.561, 20.842], [5.194, 5.604, 19.359], [10.038, 0.29, 23.449], [8.824, 7.391, 17.447], [7.429, 2.283, 15.739], [7.378, 3.535, 12.962], [1.324, 2.496, 12.741], [10.107, 5.974, 16.083], [6.145, 1.812, 13.566], [10.102, 9.042, 19.397], [6.242, 0.948, 17.198], [5.979, 5.991, 17.047], [9.857, 3.129, 15.002], [4.565, 3.867, 17.48], [10.21, 0.375, 11.872], [2.682, 4.669, 13.468], [7.819, 5.433, 19.174], [2.737, 8.981, 16.652], [9.594, 9.447, 15.916], [5.09, 9.079, 19.388], [10.497, 7.383, 12.449], [7.877, 4.922, 15.6], [6.904, 9.998, 15.094], [2.479, 8.986, 19.115], [2.541, 3.62, 15.725], [7.812, 2.125, 19.251], [5.903, 7.433, 15.128], [1.014, 2.28, 16.977], [0.345, 5.515, 13.797], [6.463, 5.689, 13.36], [9.695, 3.838, 12.506], [8.429, 7.771, 14.566], [8.155, 6.353, 11.914]]}, "structure_after_r2SCAN": {"cell_angstrom": [10.5, 10.5, 30.0], "elements": "Si O O Si O O Si O O O O O O O O O O O Si Si O Si O O O O Si Si O O Si O O Si Si O Si O Si Si O O O O Si Si O O O O O O O Si Si O O O Si Si Si O O Si O O O Si O O O Si O Hf Hf O Hf O O O Hf O O Hf O O O O O O Hf Hf Hf O O O O Hf O Hf Hf O O Hf Hf O O Hf O Hf Hf O Hf O Hf O Hf O O O O O Hf O O Hf O O O Hf O O O O O O O O O O O Hf O Hf O O O O La La O La La O O La La O La La O La O O O O O O La O La La O O", "tags": "110110010111001001101111011001000100010100000111100100100011011010001010111222122112212221121211222211121221122221121111221122121121211221221112111111111111111111111111111111", "positions_angstrom": [[3.836, 9.816, 11.203], [3.48, 6.692, 9.565], [6.627, 9.704, 5.162], [0.826, 2.249, 9.403], [10.197, 5.368, 10.517], [6.718, 4.893, 7.356], [4.509, 2.993, 8.069], [5.878, 2.95, 8.956], [7.6, 8.615, 7.454], [9.005, 9.85, 9.303], [4.504, 5.807, 11.94], [6.764, 8.939, 10.116], [5.556, 5.339, 5.018], [1.045, 4.351, 5.679], [3.986, 9.798, 9.614], [8.348, 3.036, 8.019], [1.243, 9.675, 5.293], [7.598, 4.785, 9.853], [4.171, 3.263, 15.729], [0.204, 8.68, 6.069], [3.627, 8.318, 11.69], [6.719, 9.546, 11.627], [2.705, 0.338, 11.755], [2.048, 6.32, 11.854], [4.457, 6.346, 7.138], [6.602, 8.33, 12.695], [3.441, 6.762, 11.188], [7.862, 9.688, 6.239], [9.864, 2.401, 5.982], [4.853, 4.418, 14.756], [4.021, 10.445, 8.178], [7.293, 3.114, 5.571], [2.915, 6.08, 5.045], [2.624, 1.999, 11.743], [3.371, 5.82, 8.201], [4.822, 3.277, 6.489], [7.117, 3.914, 8.599], [0.75, 0.654, 9.021], [1.555, 5.878, 5.935], [8.718, 5.896, 10.296], [3.652, 4.265, 8.618], [3.831, 10.454, 5.058], [1.917, 5.953, 7.516], [3.85, 1.557, 8.268], [6.113, 4.17, 6.017], [7.007, 8.285, 14.317], [8.589, 7.2, 9.348], [4.654, 1.801, 15.244], [7.804, 0.141, 12.048], [1.891, 1.73, 5.911], [5.171, 9.845, 7.197], [3.96, 2.678, 12.308], [8.015, 0.734, 6.727], [0.844, 2.901, 6.416], [8.52, 3.2, 15.633], [9.223, 9.119, 5.561], [2.683, 10.059, 7.343], [0.941, 3.118, 8.029], [0.132, 9.659, 9.096], [7.946, 8.642, 9.033], [2.395, 0.167, 5.856], [8.3, 10.171, 17.53], [5.272, 10.357, 11.779], [8.362, 2.306, 6.548], [0.557, 9.001, 10.508], [4.749, 7.971, 5.139], [0.517, 7.113, 5.678], [4.431, 6.442, 5.524], [10.112, 2.452, 10.433], [0.293, 8.938, 7.676], [2.228, 2.444, 10.23], [5.069, 9.499, 5.598], [9.259, 3.377, 17.124], [6.442, 1.8, 20.568], [9.082, 0.18, 19.248], [3.647, 8.794, 22.865], [4.764, 7.045, 23.154], [6.129, 0.042, 24.626], [10.393, 5.285, 18.904], [3.645, 5.299, 22.866], [4.762, 0.044, 23.152], [0.997, -0.061, 16.382], [10.392, 1.781, 18.966], [7.428, 8.788, 24.255], [3.647, 1.796, 22.864], [2.637, 5.226, 18.995], [8.897, 5.291, 22.866], [6.173, 1.788, 22.668], [8.572, 0.038, 24.677], [5.03, 7.036, 21.03], [9.126, 6.906, 19.132], [2.179, 8.792, 24.259], [1.22, 5.276, 20.527], [3.323, 3.546, 24.678], [2.268, 7.058, 20.723], [5.06, 3.539, 20.939], [8.572, 3.537, 24.676], [4.761, 3.547, 23.152], [8.576, 7.04, 24.683], [7.424, 1.788, 24.252], [3.739, 0.032, 19.226], [10.277, 0.087, 21.022], [2.252, 0.035, 20.659], [2.176, 1.794, 24.254], [3.754, 7.024, 19.24], [0.88, 3.545, 24.628], [8.898, 8.788, 22.865], [1.102, 8.774, 20.509], [5.123, 1.673, 19.078], [10.016, 7.04, 23.157], [10.012, 3.54, 23.153], [0.927, 8.783, 22.675], [7.427, 5.289, 24.255], [0.86, 7.565, 15.744], [6.25, 8.802, 20.645], [3.328, 7.047, 24.685], [1.221, 1.815, 20.549], [10.27, 6.968, 20.976], [4.055, 6.996, 17.239], [4.999, 0.048, 21.042], [6.175, 8.786, 22.671], [6.135, 7.04, 24.628], [3.83, 3.554, 19.26], [2.556, 1.906, 18.842], [6.13, 3.543, 24.626], [2.176, 5.295, 24.258], [2.348, 3.517, 20.8], [0.923, 1.788, 22.67], [7.577, 3.568, 20.812], [8.997, 3.545, 19.259], [6.174, 5.29, 22.67], [3.985, -0.042, 17.245], [0.924, 5.288, 22.672], [10.283, 3.544, 20.93], [10.48, 9.448, 13.46], [3.322, 0.046, 24.676], [8.896, 1.787, 22.862], [7.513, 7.242, 20.326], [0.885, 7.039, 24.633], [0.881, 0.044, 24.627], [7.516, -0.116, 20.49], [6.487, 5.319, 20.557], [5.166, 5.371, 19.088], [10.012, 0.039, 23.153], [8.787, 7.151, 17.204], [7.344, 2.124, 15.523], [7.404, 3.425, 12.735], [1.373, 2.445, 12.68], [10.156, 5.7, 15.964], [6.096, 1.761, 13.354], [10.084, 8.798, 19.119], [6.227, 0.684, 16.945], [6.022, 5.739, 16.803], [9.818, 2.792, 14.74], [4.63, 3.614, 17.248], [10.225, 0.347, 11.888], [2.693, 4.587, 13.356], [7.795, 5.19, 18.898], [2.756, 8.747, 16.326], [9.584, 9.194, 15.797], [5.088, 8.827, 19.073], [10.507, 7.323, 12.471], [7.941, 4.717, 15.336], [6.931, 9.749, 14.98], [2.471, 8.743, 18.847], [2.553, 3.481, 15.572], [7.797, 1.882, 18.991], [5.971, 7.186, 14.92], [0.993, 2.043, 16.681], [0.393, 5.337, 13.724], [6.492, 5.54, 13.109], [9.697, 3.792, 12.344], [8.49, 7.591, 14.338], [8.326, 6.249, 11.843]]}, "run_times": ["melt and quench of 2 cells with the learned potential PET-MAD, 64 runs (174 atoms): 2,395 to 6,739 s each on 4 vCPUs (AMD EPYC, Intel Xeon).", "r²SCAN relaxation, 128 runs (174 atoms): 139 to 1,175 s each on 16 vCPUs (AMD EPYC, Intel Xeon).", "HSE06 single point, 4 runs (174 atoms): 492 to 1,382 s each on 16 vCPUs (AMD EPYC, Intel Xeon)."]}